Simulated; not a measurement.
{"formula": "RbKPbBr4", "space_group": "I4mm", "property": "refractive index and optical absorption", "method": {"name": "r²SCAN+rVV10 by independent particles, moved to HSE06's gap, without excitons, local fields, phonons or spin–orbit coupling", "program": "dft", "known_error": "In our tests on 54 crystals with direct gaps over 1.2 eV, it missed the refractive index measured below the gap by 3% on average, while Abbe numbers were about a quarter too high, and absorption near the edge was often only half the measured."}, "notes": ["If p, d or f levels of Pb form a band edge, spin–orbit coupling mixes them, which can shrink the spread between polarisations.", "The onsets share the error of HSE06's gap. In our tests on ten halides of Tl or Pb, HSE06 without spin–orbit coupling missed the measured gap by 0.3 eV on average, either way.", "If this is a halide perovskite, its gap with the coupling is far too narrow: in our tests by 0.5 eV with germanium, and in static cubic cells by 1.1 to 2.1 with tin and 1.5 with lead.", "Coordinates of k are in the reciprocal axes of the conventional cell.", "The remaining notes are on the crystal's structure and ground state.", "Without spin–orbit coupling, the gap in r²SCAN+rVV10 of a halide of Tl or Pb is typically about 10% too narrow.", "With spin–orbit coupling a gap in r²SCAN+rVV10 is usually too narrow, so it needn't be nearer the real one than the gap without."], "caution": "Some of these results are doubtful; see the notes after them.", "structure": {"cell": {"a": 5.821, "c": 16.977}, "sites": [["Rb", "2a", 0, 0, 0], ["K", "2a", 0, 0, 0.2711], ["Pb", "2a", 0, 0, 0.6343], ["Br", "2a", 0, 0, 0.458], ["Br", "2a", 0, 0, 0.8073], ["Br", "4b", 0, 0.5, 0.1393]], "relaxed_in": "r²SCAN+rVV10", "starting_structure": "a calculated one from the Alexandria database"}, "values": {"refractive_index_at_long_wavelengths": 1.88, "electronic_permittivity": 3.52, "refractive_index_at_589_nm": 1.99, "refractive_index_at_589_nm_by_polarisation": {"across c": 2.04, "along c": 1.89}, "birefringence_at_long_wavelengths": 0.075, "birefringence_at_589_nm": 0.15, "abbe_number": 7.0, "onset_of_direct_absorption_at_1_per_μm_eV": 2.77, "onset_above_band_gap_eV": 0.0, "onset_of_direct_absorption_at_10_per_μm_eV": 3.29, "direct_absorption_at_589_nm_per_μm": 0, "efficiency_of_an_ideal_solar_cell_0.5_μm_thick_by_direct_absorption_percent": 7.6}, "ground_state": {"method": "r²SCAN+rVV10", "program": "dft", "energy_above_hull_meV_per_atom": 101, "magnetic_order": "none"}, "notes_on_the_results": {"notes": ["Every transition is moved up by 0.30 eV, which makes the least direct gap 2.77 eV, as in HSE06. That is also its band gap.", "The transition across r²SCAN+rVV10's least direct gap, at the zone-boundary point k = (0.5, 0.5, 0), is allowed: its Kane energy 2|p|²/m is 3.92 eV, as a mean over polarisations (5.9 across c and 0.00 along c). Another strong transition lies only 0.08 eV higher, and isn't counted.", "Some polarisation reaches 1 per μm at 2.77 eV, and at 3.97 eV all of them do, a spread of 1.21 eV. By axis, it is first reached at 2.77 eV across c and 3.97 eV along c.", "Up to 10 eV, the mean ε₂, smoothed by 0.1 eV, has peaks of 2.2 at 4.0 eV, 5.4 at 5.3 eV, 2.7 at 7.8 eV and 3.6 at 8.6 eV.", "Sunlight (AM1.5G) offers 3.4 mA/cm² above the band gap of 2.77 eV, of which a film 500 nm thick on a mirror, with no reflection at its front, absorbs 3.3. With only the radiative loss of a perfect absorber with that gap, a film's efficiency would be 7.6%.", "Spin–orbit coupling, which is left out, narrows the least direct gap by 0.89 eV, and may move the onsets by as much. The absorption at 589 nm could then be much stronger. The Abbe number would be lower, with the edge so near to blue light. A solar cell's efficiency could be far from this one."]}, "run_times": {"this_property": ["HSE06 single point with band energies (7 atoms, 32 k-points, bands at 1 k-point): 12 s on 16 vCPUs (Intel Xeon).", "r²SCAN+rVV10 single point with independent-particle optics (7 atoms, 75 k-points, 79 bands, k·p interpolation between the k-points): 42 s on 4 vCPUs (Intel Xeon).", "r²SCAN+rVV10 single point with independent-particle optics (7 atoms, 75 k-points, 1 k-point for the optics, 16 empty bands): 32 s on 4 vCPUs (Intel Xeon).", "Together these used 8.1 vCPU-minutes."]}}